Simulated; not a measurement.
{"formula": "C20H17F5N2O2", "space_group": "P1", "property": "orbital make-up of the electronic states", "method": {"name": "r²SCAN+rVV10, with Löwdin's projections of the states", "program": "our DFT code", "known_error": "In our tests on 61 crystals, our DFT code and VASP agreed within 0.05 eV on a centre and 1 point on a share nine times in ten, but another choice of orbitals often changes a share by 10 to 60% of itself, and typically moves a centre by 0.1 eV, or by 0.3 for an early metal's d and 0.7 for a metal's p."}, "notes": ["Our DFT code projects the states on free atoms' orbitals, made orthogonal by Löwdin's method, and our own script averages over energy, so counts and shares are approximate.", "A shell's centre is the mean energy of the middle 80% of its filled states, over all its element's atoms, and its marks are the means around their 10% and 90% points. Its count includes its share of the bonds, so a formally empty shell has one too.", "What a shell has below the lowest energy that is counted, as in the 2s bands of N, O and F, is left out, so its count can be short.", "Energies are from the valence-band top, and states are counted down to −12 eV. A shell may have gaps between its marks, so its centre is a mean and needn't be a level. Weight in a distant band can pull a mark far out, and the centre too.", "The shares of the highest filled and the lowest empty state are means over any states that are degenerate with them. Those within 0.3 eV can differ, since a flatter band nearby can outweigh that state.", "The rest of the states lies in shells that aren't named, such as most elements' outer s, or in no orbital, as between the atoms.", "The remaining notes are on the crystal's structure and ground state.", "In a crystal of molecules, the gap in r²SCAN+rVV10 was typically 35 to 45% narrower than by G₀W₀ in our tests."], "caution": "The crystal's structure or ground state is in some doubt; see the notes after the results.", "structure": {"cell": {"a": 5.772, "b": 6.657, "c": 11.336, "alpha": 101.12, "beta": 88.68, "gamma": 92.41}, "sites": [["C", "1a", 0, 0, 0], ["C", "1a", -0.0228, 0.9258, 0.558], ["C", "1a", -0.0375, 0.213, 0.3251], ["C", "1a", 0.0273, 0.521, 0.733], ["C", "1a", 0.0449, 0.9149, 0.4241], ["C", "1a", 0.4943, 0.1184, 0.8187], ["C", "1a", 0.5358, 0.5054, 0.5225], ["C", "1a", 0.5758, 0.8218, 0.9184], ["C", "1a", 0.577, 0.1046, 0.6865], ["C", "1a", 0.5449, 0.0433, 0.2387], ["C", "1a", 0.6451, 0.0115, 0.8914], ["C", "1a", 0.6221, 0.2286, 0.211], ["C", "1a", 0.7149, 0.7231, 0.9864], ["C", "1a", 0.6791, -0.0548, 0.3084], ["C", "1a", 0.7479, 0.8167, 0.5726], ["C", "1a", 0.8107, 0.2107, 0.6768], ["C", "1a", 0.8592, 0.0994, 0.9336], ["C", "1a", 0.8353, 0.3121, 0.2529], ["C", "1a", 0.9283, 0.8113, 0.0268], ["C", "1a", 0.8916, 0.0263, 0.3548], ["H", "1a", 0.0374, 0.7344, 0.0792], ["H", "1a", -0.0089, 0.6767, 0.7773], ["H", "1a", 0.049, 0.7542, 0.3801], ["H", "1a", 0.085, 0.5145, 0.6403], ["H", "1a", 0.113, 0.8433, 0.5929], ["H", "1a", 0.1652, 0.0707, 0.0317], ["H", "1a", 0.1598, 0.4581, 0.7814], ["H", "1a", 0.2207, 0.981, 0.4232], ["H", "1a", 0.3182, 0.0511, 0.8151], ["H", "1a", 0.4055, 0.5701, 0.4743], ["H", "1a", 0.4098, 0.7523, 0.8866], ["H", "1a", 0.4484, 0.1864, 0.646], ["H", "1a", 0.478, 0.5113, 0.6151], ["H", "1a", 0.4855, 0.2807, 0.8598], ["H", "1a", 0.5695, 0.3492, 0.4781], ["H", "1a", 0.6569, 0.577, 1.0078], ["H", "1a", 0.9144, 0.2486, 0.9154], ["O", "1a", 0.7518, 0.6181, 0.5198], ["O", "1a", 0.8125, 0.406, 0.7362], ["N", "1a", -0.0096, 0.1361, 0.6214], ["N", "1a", 0.5667, 0.8926, 0.6255], ["F", "1a", -0.0799, 0.4836, 0.2209], ["F", "1a", 0.1674, 0.3009, 0.3626], ["F", "1a", 0.3435, -0.0432, 0.1964], ["F", "1a", 0.4947, 0.3229, 0.1435], ["F", "1a", 0.5976, 0.7624, 0.3266]], "relaxed_in": "r²SCAN+rVV10", "starting_structure": "a measured one from the Crystallography Open Database"}, "values": {"filled_shells": {"C 2p": {"electrons_per_atom": 2.7, "centre_eV": -5.03, "lower_mark_eV": -9.4, "upper_mark_eV": -0.9}, "H 1s": {"electrons_per_atom": 0.7, "centre_eV": -5.07, "lower_mark_eV": -9.5, "upper_mark_eV": -2.3}, "O 2p": {"electrons_per_atom": 4.1, "centre_eV": -4.26, "lower_mark_eV": -7.9, "upper_mark_eV": -0.8}, "N 2p": {"electrons_per_atom": 3.7, "centre_eV": -2.84, "lower_mark_eV": -8.7, "upper_mark_eV": -0.2}, "F 2p": {"electrons_per_atom": 5.2, "centre_eV": -6.39, "lower_mark_eV": -9.6, "upper_mark_eV": -3.6}}, "shares_within_0.3_eV_of_the_valence_band_top_percent": {"N 2p": 47, "C 2p": 33, "O 2p": 3, "H 1s": 3, "F 2p": 1, "the rest": 13}, "shares_within_0.3_eV_of_the_conduction_band_bottom_percent": {"C 2p": 77, "F 2p": 7, "H 1s": 3, "N 2p": 1, "the rest": 11}, "shares_of_the_highest_filled_state_percent": {"N 2p": 52, "C 2p": 26, "O 2p": 3, "H 1s": 3, "the rest": 15}, "shares_of_the_lowest_empty_state_percent": {"C 2p": 36, "F 2p": 13, "H 1s": 11, "N 2p": 1, "the rest": 39}}, "ground_state": {"method": "r²SCAN+rVV10", "program": "our DFT code", "energy_above_hull_meV_per_atom": 336, "magnetic_order": "none"}, "notes_on_the_results": {"notes": ["The remaining notes are on the crystal's structure and ground state.", "The crystal's relaxation moved far from the starting structure.", "Its volume ends 12% smaller and its cell's b ends 11% shorter than in the measured structure from which it began. The calculation leaves out thermal and zero-point expansion."]}, "run_times": {"this_property": ["Our DFT code, r²SCAN+rVV10 single point with density of states (46 atoms, 60 k-points, 450-point k-mesh for the density of states): 2.5 min on 16 vCPUs (AMD EPYC)."]}}